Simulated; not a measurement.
{"subject": "Diffusion of one S adatom on fcc Co(100)", "series": ["Adatoms on fcc Co(100), in which the adatom changes", "S adatoms on metals' fcc (100) faces, in which the substrate's metal changes"], "substrate": "The cell has Co₈₀ and one adatom, in 10.06 × 10.06 Å at 90°, and is 22.8 Å high. It was cut from the fcc crystal (a = 3.557 Å in RPBE), with close-packed rows along x, and its lowest 32 atoms are held. In RPBE the slab's moments of over 0.3 μB are all parallel. The clean slab was relaxed in each semilocal method, also from one random shake, which found nothing lower by over 0.02 eV. No other reconstruction was tried, whatever the real face does.", "method": {"RPBE": "Plane-wave PAW in the DFT code, with a cutoff of 420 eV (the middle of a smooth one), 3 × 3 k-points centred on Γ, Gaussian smearing of 0.15 eV extrapolated to zero, and a dipole correction. Spin is collinear, with a free moment. Each site and saddle is converged to 0.03 eV/Å on DFT's own forces, and each saddle's DFT curvature along its path is negative or nearly zero, unless a doubt says otherwise. Forces had an SCF tolerance of 1e-6 eV an atom, which is looser than the default. Each energy had the default, and the program's search for lower electronic states. In a magnetic slab that search keeps the order of the slab's moments.", "r²SCAN+rVV10": "Converged in the same way at its own lattice constant (-1.5%), with a cutoff of 510 eV. Its points began at RPBE's, and it had no search of its own for other sites or paths.", "search": "The learned potential PET-OMat-S v1.0.0, corrected to this case's 8 RPBE points, proposed the structures. From 5 unlike places it found 1 site and traced 1 path between sites. Exchange with the surface's atoms isn't covered. Every energy here is DFT's, but which sites a saddle joins, and the stability of each point in other directions, rest on that corrected potential.", "left_out": "The energies have no zero-point or thermal part, and no spin–orbit coupling. The cell is neutral, and the surface has no defects but those named."}, "known_errors": ["Against 87 measured barriers on flat faces, mostly of metals, r²SCAN+rVV10's median error is 26% (0.08 eV), more often too high than too low, which misses our mark of 20%. Between cases that share an adatom or a substrate and differ by over 0.1 eV, it has the right order in 169 of 186 pairs, with a mean error of 47% of the mean difference. The measurements have errors too, and those of different laboratories sometimes differ severalfold. On the 67 that all three have, the median errors are 25% in r²SCAN+rVV10, 26% in PBEsol and 19% in RPBE.", "Against 26 measured adsorption energies of metal atoms, nearly all on metals, r²SCAN+rVV10's median error is 26% (0.53 eV; always guessing the measured median gives 15%), and it binds too strongly in 21. That misses our mark of 10%.", "A harder search from other starts, begun on another potential, was made for 24 random cases of this sort. It changed none of 31 barriers by over 0.03 eV, and 2 more had a value in only one of the searches. Rearranged structures are only met by chance, and it met one over 0.1 eV below the usual search's lowest in 1 of those cases. In one its lowest site was 1.6 eV (20%) higher.", "In 15 random cases on flat metals, two more layers with a finer k-mesh and more vacuum changed barriers by a mean of 0.01 eV (2% of their mean size) and at most 0.03 eV, and adsorption energies by a mean of 0.04 eV (1% or less of their mean size) and at most 0.14 eV. In 1 case the larger cell gave no barrier. In one more the two cells' lowest sites were unlike structures, 2.8 eV apart.", "In 11 random cases on flat metals, a wider cell changed barriers by a mean of 0.01 eV (3% of their mean size) and at most 0.07 eV, and adsorption energies by a mean of 0.04 eV (1% of their mean size) and at most 0.11 eV. In one more the two cells' lowest sites were unlike structures, 1.1 eV apart."], "meanings": "An adsorption energy is from the clean slab and the free atom, and is negative where the atom binds. A barrier for hopping is the highest saddle on the lowest route that was found from the adatom's lowest site to a copy of it, less that site's energy. A structure counts as rearranged, and not as a site, if an atom of the slab has left its place, or if the adatom lies over 2 Å below where it would touch the slab from above (by covalent radii).", "energies_eV": {"barrier for hopping, in the easiest direction": {"RPBE": 0.798, "r²SCAN+rVV10": 0.975}, "adsorption energy": {"RPBE": -5.15, "r²SCAN+rVV10": -5.735}}, "rates_per_second": {"about": "At 25, 100, 250 and 400 °C, for crossing one copy of that saddle from the site that its barrier counts from, by transition-state theory with no tunnelling or recrossing. Every method takes RPBE's prefactors, which treat the adatom alone, on a held slab, as a quantum harmonic oscillator. The prefactors haven't been checked against measurements, and an error of 0.1 eV in a barrier changes a rate 49-fold at 25 °C and 5.6-fold at 400 °C.", "hopping, in the easiest direction": {"prefactor": "4.5e12, 4.5e12, 4.5e12, 4.5e12 (from vibrations of 5.9, 5.9 and 7.8 THz at the site, and 6.2 and 9.7 THz across the saddle)", "RPBE": "1.5e-1, 7.5e1, 9.2e4, 4.8e6", "r²SCAN+rVV10": "1.5e-4, 3.0e-1, 1.8e3, 2.3e5"}}, "routes_in_RPBE": {"barrier for hopping, in the easiest direction": "Routes of this height span the whole plane. On the corrected potential one of them has 1 move, of 2.5 Å, and advances by (2.5, 0.0) Å."}, "sites_and_saddles_in_RPBE": {"lowest site": {"place": "a fourfold hollow", "nearest_neighbours_A": "4 Co at 2.29", "height_over_the_clean_slab's_outermost_atom_A": 1.46, "most_displaced_atom_of_the_slab": "Co, by 0.05 Å", "adatom's_Bader_charge_e": -0.72, "adatom's_Hirshfeld_moment_muB_along_the_top_layer's": 0.1, "change_in_the_work_function_eV": 0.16, "atoms_around_the_adatom_A": "S 0.00 0.00 0.00; Co 1.28 -1.28 -1.41; Co -1.28 -1.28 -1.41; Co -1.28 1.28 -1.41; Co 1.28 1.28 -1.41; Co 0.00 0.00 -3.19; Co -2.50 0.00 -3.15; Co 0.00 -2.50 -3.15; Co 2.50 0.00 -3.15; Co 0.00 2.50 -3.15"}, "saddle of the hop": {"energy_over_the_lowest_site_eV": 0.798, "place": "a bridge", "nearest_neighbours_A": "2 Co at 2.15", "height_over_the_clean_slab's_outermost_atom_A": 1.78, "most_displaced_atom_of_the_slab": "Co, by 0.07 Å", "adatom's_Bader_charge_e": -0.62, "adatom's_Hirshfeld_moment_muB_along_the_top_layer's": 0.22, "change_in_the_work_function_eV": 0.26, "adatom's_rough_share_of_the_motion_along_the_path": 0.94, "atoms_around_the_adatom_A": "S 0.00 0.00 0.00; Co 0.00 -1.29 -1.73; Co 0.00 1.29 -1.73; Co -2.52 -1.26 -1.78; Co -2.53 1.26 -1.78; Co 2.53 1.26 -1.78; Co 2.53 -1.26 -1.78; Co 1.25 0.00 -3.49; Co -1.25 0.00 -3.49; Co 0.00 3.78 -1.80; Co 0.00 -3.78 -1.80"}}, "clean_surface": {"work_function_eV": {"RPBE": 4.36, "r²SCAN+rVV10": 4.43}, "top_layer's_d_band_centre_from_the_Fermi_level_eV": {"RPBE": {"Co": -1.45}}, "largest_Hirshfeld_moment_of_an_atom_muB": {"RPBE": 1.9, "r²SCAN+rVV10": 1.97}}, "free_atom": {"moment_muB": {"RPBE": 2.0, "r²SCAN+rVV10": 2.0}}, "run_times": ["r²SCAN+rVV10 relaxation of a bulk metal in the DFT code (1 atoms): 13 s on 8 vCPUs (AMD EPYC).", "r²SCAN+rVV10 relaxation of a clean slab (80 atoms): 447 s on 16 vCPUs (AMD EPYC).", "RPBE relaxation of a bulk metal in the DFT code (1 atoms): 6 s on 8 vCPUs (AMD EPYC).", "RPBE relaxation of a clean slab, 2 runs (80 atoms): 51 to 376 s each on 16 vCPUs (AMD EPYC, Intel Xeon).", "search for sites and paths on the learned potential PET-OMat-S v1.0.0 (81 atoms): 82 s on 8 vCPUs (AMD EPYC).", "RPBE single points that steer the search in the DFT code, 2 runs (81 atoms): 14 to 15 s each on one H100.", "search for sites and paths on the learned potential PET-OMat-S v1.0.0, corrected to the DFT points so far, 2 runs (81 atoms): 138 to 156 s each on 8 vCPUs (AMD EPYC, Intel Xeon).", "RPBE points that settle a minimum, and its search for lower states, in the DFT code (81 atoms): 71 s on one H100.", "RPBE points that settle a saddle, and its search for lower states, in the DFT code (81 atoms): 33 s on one H100.", "RPBE single point of a clean slab, with the search for lower states, in the DFT code (80 atoms): 361 s on 16 vCPUs (AMD EPYC).", "RPBE states of a free atom in the DFT code (1 atoms): 31 s on 8 vCPUs (AMD EPYC).", "RPBE single points for the adatom's vibrations in the DFT code, 2 runs (81 atoms): 26 to 41 s each on one H100.", "r²SCAN+rVV10 single point of a clean slab, with the search for lower states, in the DFT code (80 atoms): 563 s on 16 vCPUs (Intel Xeon).", "r²SCAN+rVV10 states of a free atom in the DFT code (1 atoms): 369 s on 8 vCPUs (AMD EPYC).", "r²SCAN+rVV10 points that settle a minimum, and its search for lower states, in the DFT code (81 atoms): 60 s on one H100.", "r²SCAN+rVV10 points that settle a saddle, and its search for lower states, in the DFT code (81 atoms): 68 s on one H100."]}